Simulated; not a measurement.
{"material": "amorphous SiO₂/largely crystalline HfO₂ with an oxide layer of 50% Ce and 50% Ge", "family": "dipole layers between amorphous silica and largely crystalline hafnia", "design": {"dopant": "Ge", "codopant": "Ce", "share": 50}, "added_cations_1e14_per_cm2": {"Ce": 3.63, "Ge": 3.63}, "method": "Learned potentials made this structure. NEP89 quenched the two films, and PET-MAD relaxed them, and then, with every mass set to 25 u, melted the middle of the stack at 5000 K, held it at 3200 K for 4.5 ps, cooled it to 1400 K in 9 ps and then to 100 K, and relaxed it. r²SCAN at 500 eV (PAW, Γ point, dipole correction) then relaxed it for up to 12 steps, towards 0.12 eV/Å. Atoms tagged 0 stayed where the potentials put them, and those tagged 2 moved as one body. The undoped stacks' and crystalline oxides' values were calculated beforehand in the DFT code, with the same PAW files. A threshold shift is the vacuum step of a blank, which is the same stack with a layer of HfO₂, less this stack's.", "check_against_measurements": "This method missed its check: for six elements, differences between mean shifts were 0.32 V off, where 0.25 was allowed and predicting no change gives 0.44. That supports a large change's direction, and not its size. The other quantities are unchecked. No measured shift was compared for Ce. No measured shift was compared for Ge.", "limits": "There is no silicon channel, gate metal or fixed charge, and the layer was put at the interface by hand. The potentials have no explicit long-range electrostatics. PET-MAD's energies favour large dipoles more than r²SCAN's do, so it probably exaggerates differences between layers. The slab's free faces can set its gap. The melt's height is fixed by an assumed volume for each oxide, which the added thickness mostly repeats.", "note": "This is one small glass. Its step scatters from glass to glass by 0.6 to 1.2 V, depending on the layer, so only the mean of many is a prediction. A state's shares are as the DFT code divides it among the atoms, and another division would give other shares.", "zero_of_the_shifts": "The blank only adds HfO₂ to HfO₂, which should shift nothing, yet its vacuum step lies 0.26 ± 0.05 V from that of the stack with no layer, for an unknown cause. So the zero of these shifts is unsure by about that much, and those from the blank were mostly more negative than the measured ones.", "threshold_shift_of_all_cells_V": {"mean": -0.392, "standard_error": 0.061, "cells": 122, "mean_from_the_stack_with_no_layer": -0.126}, "r2SCAN": {"vacuum_step_hafnia_less_silica_eV": -0.075, "slab_gap_eV": 0.431, "highest_filled_state_shares": {"O": 0.95, "Si": 0.0, "Hf": 0.05, "Ge": 0.0, "Ce": 0.0}, "lowest_empty_state_shares": {"O": 0.04, "Si": 0.0, "Hf": 0.0, "Ge": 0.0, "Ce": 0.96}, "threshold_shift_V": -0.98, "largest_force_left_eV_per_angstrom": 0.109, "dopants": {"Ce": {"effective_coordination_number": 4.55, "oxygen_bond_angstrom": 2.213, "share_of_its_oxygens_on_Si": 0.32, "share_of_its_oxygens_on_Hf": 0.58}, "Ge": {"effective_coordination_number": 4.21, "oxygen_bond_angstrom": 1.768, "share_of_its_oxygens_on_Si": 0.06, "share_of_its_oxygens_on_Hf": 0.82}}, "Si_O_Si_bridges": 43, "oxygens_on_one_Si": 10, "O_O_bonds": 0}, "structure_from_the_learned_potentials": {"cell_angstrom": [10.5, 10.5, 29.0], "elements": "O Si O O O Si Si Si Si O O Si O O Si O O Si O O O Si O O O O O Si Si Si O O O O O Si O Si O Si O O O Si Si O O O Si Si O O Si O Si O O O O O O Si O O Si O O O O O O Si Hf O O Hf O Hf O Hf O O Hf O Hf O O O O O Hf Hf Hf O O Hf O O O Hf O Hf O Hf O O O O Hf Hf Hf Hf O Hf O O O Hf O O O O O Hf O Hf O O O O Hf O O O O Hf O O O O O Hf O O O Ge O O Ce O O O Ge Ge Ge O O O O O O O O Ce Ce O Ce O", "tags": "000101101000011110101101111000110100010111000001100111101000011001010111222211211122221111112221221122221111221112222112212122111112211121222211111111111111111111111111", "positions_angstrom": [[9.705, 2.914, 5.153], [5.353, 4.503, 6.564], [2.316, 9.972, 5.678], [6.071, 3.769, 10.508], [0.91, 6.389, 7.494], [10.337, 9.539, 12.739], [5.874, 0.128, 11.389], [0.956, 6.766, 5.894], [2.077, 6.749, 12.935], [6.154, 0.969, 7.759], [7.594, 1.298, 5.591], [10.492, 2.656, 8.303], [0.578, 3.699, 7.208], [7.784, 8.893, 9.809], [4.839, 2.702, 10.722], [1.641, 7.375, 9.795], [1.926, 9.988, 10.118], [9.18, 1.547, 5.93], [5.14, 10.099, 10.038], [6.654, 5.392, 6.184], [1.049, 3.747, 11.612], [6.053, 9.218, 14.216], [1.204, 1.643, 8.681], [0.17, 8.637, 11.417], [9.512, 6.703, 15.97], [5.322, 1.617, 11.867], [0.989, 0.138, 13.014], [7.882, 5.614, 7.19], [3.874, 9.891, 6.214], [2.011, 6.292, 8.679], [2.518, 8.152, 12.175], [6.355, 6.376, 9.751], [5.508, 2.968, 6.047], [2.881, 5.638, 12.073], [10.183, 0.298, 5.58], [0.75, 9.684, 6.143], [4.953, 0.424, 5.512], [7.738, 7.286, 9.509], [9.308, 1.839, 7.528], [2.377, 4.466, 11.09], [8.733, 6.715, 10.649], [3.539, 3.391, 11.266], [0.666, 5.363, 5.071], [6.073, 1.426, 6.194], [3.725, 6.947, 6.377], [9.153, 5.271, 6.345], [5.13, 4.514, 8.185], [2.197, 4.914, 9.519], [10.029, 3.364, 11.268], [10.303, 4.247, 5.887], [4.221, 5.457, 5.919], [9.906, 3.314, 9.648], [0.819, 0.114, 9.096], [9.525, 2.028, 12.018], [6.307, 4.812, 9.275], [3.804, 10.355, 7.778], [9.826, 0.134, 9.772], [2.442, 7.147, 5.441], [4.506, 8.368, 6.14], [0.769, 9.697, 7.776], [0.193, 8.203, 5.677], [8.548, 10.109, 10.604], [7.324, 0.676, 10.834], [7.91, 7.113, 7.84], [4.909, 0.551, 8.728], [7.513, 8.564, 14.423], [7.689, 4.542, 8.411], [4.432, 1.958, 9.359], [3.37, 6.848, 7.973], [5.838, 9.563, 12.595], [7.007, 1.002, 19.723], [1.678, 8.558, 10.85], [0.914, 6.631, 23.49], [0.906, 2.628, 21.922], [0.914, 5.154, 22.106], [4.412, 1.377, 23.503], [3.192, 1.897, 19.751], [3.765, 6.855, 15.873], [2.664, 5.48, 23.922], [0.946, 2.812, 19.706], [2.292, 2.11, 14.797], [8.256, 1.387, 14.724], [6.161, 4.04, 22.396], [6.164, 0.228, 23.929], [0.91, 1.374, 23.502], [7.91, 10.407, 22.108], [8.003, 4.856, 19.039], [6.122, 3.553, 20.189], [4.786, 1.542, 17.021], [5.01, 8.205, 14.981], [6.092, 4.757, 18.487], [5.18, 1.882, 19.123], [7.912, 6.63, 23.493], [4.409, 7.877, 21.915], [0.912, 10.409, 22.101], [8.916, 6.188, 17.793], [2.661, 2.67, 23.877], [7.907, 2.63, 21.917], [3.03, 9.924, 15.048], [0.212, 0.672, 17.59], [6.164, 7.92, 23.87], [7.911, 1.378, 23.501], [4.413, 10.405, 22.114], [2.662, 4.038, 22.401], [4.378, 3.708, 18.244], [0.327, 9.108, 17.863], [2.544, 9.301, 20.202], [4.806, 6.158, 19.191], [6.162, 9.292, 22.398], [9.661, 9.294, 22.387], [6.963, 1.265, 16.36], [4.331, 10.029, 16.633], [8.848, 9.928, 12.208], [4.413, 6.624, 23.498], [2.656, 7.923, 23.868], [9.654, 2.674, 23.879], [7.908, 7.88, 21.908], [0.624, 8.142, 19.609], [2.352, 4.319, 20.049], [9.663, 5.485, 23.92], [4.411, 5.154, 22.107], [6.883, 2.742, 17.885], [9.662, 7.925, 23.858], [4.327, 8.222, 19.607], [4.409, 2.626, 21.917], [2.661, 9.291, 22.393], [2.427, 6.84, 14.49], [6.375, 10.01, 17.362], [7.426, 5.109, 13.867], [6.36, 3.006, 15.125], [7.67, 9.642, 19.071], [9.663, 0.23, 23.918], [6.162, 5.478, 23.921], [9.449, 9.202, 20.186], [10.433, 6.45, 18.978], [8.132, 2.839, 19.732], [2.657, 0.228, 23.921], [8.113, 7.936, 17.946], [7.912, 5.157, 22.105], [0.914, 7.879, 21.904], [6.159, 2.671, 23.872], [9.66, 4.042, 22.402], [9.826, 3.787, 20.387], [5.769, 0.134, 14.997], [6.974, 5.456, 16.752], [6.412, 4.757, 15.229], [2.515, 7.042, 19.61], [8.689, 0.196, 17.279], [9.185, 8.794, 15.903], [2.785, 5.525, 17.229], [10.172, 8.503, 13.951], [2.439, 0.267, 17.454], [2.677, 0.317, 19.226], [1.717, 0.452, 14.607], [3.056, 5.501, 18.982], [8.985, 4.386, 11.99], [4.008, 8.158, 17.499], [4.702, 5.17, 15.338], [6.192, 8.791, 20.139], [1.383, 2.765, 17.646], [0.527, 6.267, 12.798], [0.284, 0.263, 15.61], [9.641, 2.116, 18.627], [3.102, 3.104, 16.47], [7.794, 2.574, 13.171], [4.439, 10.31, 18.969], [8.997, 6.503, 12.767], [0.956, 0.751, 19.551]]}, "structure_after_r2SCAN": {"cell_angstrom": [10.5, 10.5, 29.0], "elements": "O Si O O O Si Si Si Si O O Si O O Si O O Si O O O Si O O O O O Si Si Si O O O O O Si O Si O Si O O O Si Si O O O Si Si O O Si O Si O O O O O O Si O O Si O O O O O O Si Hf O O Hf O Hf O Hf O O Hf O Hf O O O O O Hf Hf Hf O O Hf O O O Hf O Hf O Hf O O O O Hf Hf Hf Hf O Hf O O O Hf O O O O O Hf O Hf O O O O Hf O O O O Hf O O O O O Hf O O O Ge O O Ce O O O Ge Ge Ge O O O O O O O O Ce Ce O Ce O", "tags": "000101101000011110101101111000110100010111000001100111101000011001010111222211211122221111112221221122221111221112222112212122111112211121222211111111111111111111111111", "positions_angstrom": [[9.705, 2.914, 5.153], [5.353, 4.503, 6.564], [2.316, 9.972, 5.678], [6.083, 3.753, 10.5], [0.91, 6.389, 7.494], [10.329, 9.626, 12.602], [5.867, 0.138, 11.331], [0.956, 6.766, 5.894], [2.029, 6.812, 12.873], [6.154, 0.969, 7.759], [7.594, 1.298, 5.591], [10.492, 2.656, 8.303], [0.578, 3.699, 7.208], [7.745, 8.918, 9.749], [4.829, 2.706, 10.709], [1.626, 7.384, 9.768], [1.948, 10.015, 10.078], [9.18, 1.547, 5.93], [5.12, 10.08, 10.009], [6.654, 5.392, 6.184], [1.061, 3.745, 11.61], [6.069, 9.259, 14.104], [1.204, 1.643, 8.681], [0.151, 8.689, 11.308], [9.412, 6.781, 15.704], [5.309, 1.611, 11.841], [0.968, 0.25, 12.804], [7.882, 5.614, 7.19], [3.874, 9.891, 6.214], [2.011, 6.292, 8.679], [2.504, 8.197, 12.116], [6.35, 6.375, 9.747], [5.508, 2.968, 6.047], [2.863, 5.67, 12.08], [10.183, 0.298, 5.58], [0.75, 9.684, 6.143], [4.953, 0.424, 5.512], [7.721, 7.303, 9.493], [9.308, 1.839, 7.528], [2.382, 4.488, 11.099], [8.715, 6.768, 10.64], [3.567, 3.435, 11.281], [0.666, 5.363, 5.071], [6.073, 1.426, 6.194], [3.725, 6.947, 6.377], [9.153, 5.271, 6.345], [5.13, 4.514, 8.185], [2.202, 4.922, 9.525], [10.032, 3.43, 11.243], [10.303, 4.247, 5.887], [4.221, 5.457, 5.919], [9.926, 3.382, 9.621], [0.815, 0.123, 9.084], [9.466, 2.077, 11.922], [6.309, 4.811, 9.272], [3.804, 10.355, 7.778], [9.803, 0.17, 9.715], [2.442, 7.147, 5.441], [4.506, 8.368, 6.14], [0.769, 9.697, 7.776], [0.193, 8.203, 5.677], [8.51, 10.144, 10.518], [7.291, 0.718, 10.735], [7.91, 7.113, 7.84], [4.909, 0.551, 8.728], [7.532, 8.611, 14.286], [7.689, 4.542, 8.411], [4.417, 1.957, 9.354], [3.37, 6.848, 7.973], [5.854, 9.533, 12.48], [6.914, 1.178, 19.474], [1.673, 8.586, 10.792], [0.815, 6.832, 23.232], [0.807, 2.83, 21.664], [0.815, 5.355, 21.848], [4.313, 1.578, 23.244], [3.087, 2.087, 19.48], [3.702, 6.979, 15.75], [2.565, 5.682, 23.664], [0.838, 2.992, 19.488], [2.26, 2.257, 14.563], [8.204, 1.492, 14.537], [6.062, 4.241, 22.138], [6.065, 0.43, 23.671], [0.811, 1.575, 23.244], [7.811, 10.609, 21.85], [7.904, 5.031, 18.78], [6.023, 3.733, 19.936], [4.718, 1.703, 16.764], [4.997, 8.271, 14.841], [5.994, 4.916, 18.236], [5.084, 2.056, 18.916], [7.813, 6.831, 23.235], [4.31, 8.079, 21.657], [0.813, 10.61, 21.843], [8.835, 6.331, 17.551], [2.562, 2.872, 23.618], [7.808, 2.832, 21.658], [3.01, 10.072, 14.803], [0.128, 0.89, 17.36], [6.066, 8.121, 23.612], [7.812, 1.58, 23.242], [4.314, 10.606, 21.855], [2.563, 4.24, 22.142], [4.282, 3.873, 18.001], [0.28, 9.281, 17.601], [2.436, 9.481, 19.945], [4.716, 6.336, 18.932], [6.063, 9.493, 22.14], [9.562, 9.496, 22.128], [6.904, 1.397, 16.177], [4.262, 10.184, 16.428], [8.812, 9.953, 12.115], [4.314, 6.826, 23.239], [2.557, 8.124, 23.609], [9.555, 2.876, 23.62], [7.809, 8.081, 21.65], [0.549, 8.303, 19.383], [2.253, 4.486, 19.822], [9.564, 5.686, 23.662], [4.312, 5.355, 21.849], [6.78, 2.917, 17.646], [9.563, 8.127, 23.599], [4.231, 8.397, 19.404], [4.31, 2.828, 21.659], [2.562, 9.492, 22.134], [2.319, 6.957, 14.433], [6.293, 10.176, 17.173], [7.255, 5.343, 13.629], [6.368, 3.16, 14.876], [7.588, 9.805, 18.87], [9.564, 0.432, 23.66], [6.063, 5.68, 23.663], [9.383, 9.395, 19.922], [10.373, 6.63, 18.688], [8.035, 3.027, 19.501], [2.558, 0.43, 23.663], [8.072, 8.101, 17.709], [7.812, 5.359, 21.847], [0.815, 8.081, 21.646], [6.06, 2.872, 23.613], [9.561, 4.243, 22.143], [9.729, 3.988, 20.124], [5.776, 0.216, 14.797], [6.86, 5.626, 16.498], [6.287, 4.913, 14.994], [2.424, 7.203, 19.412], [8.622, 0.338, 17.045], [9.235, 8.942, 15.767], [2.673, 5.668, 17.038], [10.222, 8.612, 13.832], [2.365, 0.476, 17.194], [2.584, 0.496, 18.975], [1.69, 0.597, 14.392], [2.971, 5.671, 18.778], [9.012, 4.451, 11.997], [3.886, 8.337, 17.299], [4.571, 5.246, 15.164], [6.101, 8.968, 19.887], [1.253, 2.921, 17.39], [0.492, 6.324, 12.701], [0.236, 0.45, 15.374], [9.532, 2.293, 18.391], [3.01, 3.242, 16.269], [7.72, 2.671, 13.007], [4.338, 10.482, 18.736], [8.949, 6.62, 12.792], [0.863, 0.932, 19.296]]}, "run_times": ["melt and quench of 2 cells with the learned potential PET-MAD, 64 runs (168 atoms): 2,917 to 5,629 s each on 4 vCPUs (AMD EPYC, Intel Xeon).", "r²SCAN relaxation, 128 runs (168 atoms): 474 to 12,619 s each on 16 vCPUs (AMD EPYC, Intel Xeon).", "HSE06 single point, 4 runs (168 atoms): 518 to 1,249 s each on 16 vCPUs (AMD EPYC, Intel Xeon)."]}